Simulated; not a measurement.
{"material": "amorphous Al₆₅Si₁₉B₁₆ oxynitride with 38% N", "nominal_atomic_percent": {"Al": 27.77, "B": 6.84, "N": 21.76, "O": 35.51, "Si": 8.12}, "how_its_cells_were_made": "The learned potential PET-MAD-S 1.6 cooled 6 melts of about 101 atoms (starting temperature 3300 to 4300 K) at 92 to 120 K/ps, with its pressure corrected to DFT's, to 45% of their starting temperature, and then to 300 K in a few ps. VASP, in r²SCAN+rVV10 without spin, then relaxed each glass's atoms and volume at 0 K. Springs kept the hot anions from pairing. So fast a quench leaves more disorder than a real glass has, and the composition may really crystallise or unmix.", "cell": "Number 6 of 6. One cell's values scatter about the glass's.", "atoms_in_the_cell": {"Al": 29, "B": 7, "N": 22, "O": 37, "Si": 8}, "structure": {"method": "A learned potential's quench, last relaxed in r²SCAN+rVV10 by our DFT code.", "cubic_cell_side_angstrom": 10.266, "positions_angstrom": {"Al": [[9.34, 2.16, 7.1], [1.02, 2.96, 3.19], [4.91, 8.99, 0.63], [1.55, 2.83, 8.43], [0.37, 10.09, 9.77], [3.62, 7.33, 2.48], [9.94, 0.66, 2.41], [1.69, 0.64, 6.88], [2.51, 4.83, 2.17], [3.32, 0.88, 9.11], [6.7, 3.09, 8.65], [8.63, 0.69, 4.69], [7.04, 5.66, 4.04], [7.66, 4.04, 1.77], [3.74, 2.25, 1.91], [4.14, 2.64, 6.92], [7.75, 8.68, 9.99], [8.32, 9.51, 7.43], [1.7, 7.48, 5.81], [6.35, 2.76, 5.36], [1.52, 3.92, 5.99], [8.35, 5.76, 9.13], [5.42, 6.41, 9.61], [9.04, 2.47, 10.24], [2.79, 5.96, 7.81], [6.26, 8.37, 5.31], [7.44, 8.94, 2.48], [0.91, 7.28, 0.99], [6.36, 1.23, 0.99]], "B": [[3.61, 2.97, 4.55], [0.4, 6.67, 8.46], [8.06, 4.59, 6.57], [8.91, 7.2, 2.22], [2.67, 9.22, 4.71], [4.82, 4.85, 2.21], [4.19, 0.07, 6.02]], "N": [[9.75, 2.0, 3.76], [8.21, 4.39, 3.42], [0.9, 2.34, 6.69], [4.02, 4.03, 1.23], [3.78, 9.21, 2.13], [5.19, 1.31, 2.39], [3.78, 10.1, 4.64], [9.38, 6.67, 7.87], [3.56, 0.88, 6.97], [0.94, 4.04, 1.71], [7.94, 8.38, 6.03], [3.43, 2.86, 8.78], [0.52, 6.14, 9.83], [8.47, 3.37, 5.97], [8.66, 4.49, 0.27], [1.32, 9.0, 0.63], [6.64, 9.63, 0.93], [3.98, 5.55, 3.25], [1.47, 0.77, 8.69], [2.81, 2.89, 3.38], [3.35, 3.97, 5.61], [4.31, 9.62, 9.29]], "O": [[6.15, 4.98, 2.19], [5.1, 7.34, 8.11], [5.88, 2.8, 7.11], [7.65, 4.63, 7.88], [3.28, 6.41, 6.08], [8.7, 8.19, 1.24], [8.04, 5.75, 5.77], [7.18, 6.95, 9.71], [5.85, 4.51, 4.96], [6.08, 9.2, 3.69], [7.78, 7.17, 3.09], [1.54, 7.23, 7.76], [5.78, 4.55, 9.48], [7.75, 2.31, 1.31], [5.6, 6.8, 4.84], [9.13, 0.51, 6.45], [2.89, 1.11, 0.77], [7.06, 1.28, 4.88], [4.68, 2.22, 4.93], [0.5, 4.18, 4.57], [10.09, 6.64, 2.29], [5.18, 9.37, 6.47], [1.64, 4.64, 7.59], [9.19, 9.34, 9.0], [0.32, 3.3, 9.57], [9.83, 0.99, 0.67], [3.67, 5.54, 9.25], [2.53, 7.98, 4.13], [5.82, 2.06, 9.81], [2.34, 6.53, 1.65], [1.77, 9.36, 5.83], [6.85, 9.36, 8.42], [8.35, 2.17, 8.61], [0.09, 7.05, 5.4], [4.87, 7.21, 0.88], [1.38, 0.36, 2.76], [8.75, 9.9, 3.25]], "Si": [[4.78, 10.19, 3.24], [5.28, 8.95, 8.14], [2.29, 9.99, 1.56], [8.99, 7.06, 6.24], [4.22, 4.02, 9.75], [4.4, 5.47, 5.0], [9.2, 3.54, 4.39], [0.14, 4.64, 0.34]]}}, "density": {"method": "The volume that VASP's r²SCAN+rVV10 gave after the learned potential's quench.", "known_error": "It was 4% from the measured density (root mean square) in 45 oxide glasses and dense films.", "g_per_cm3": 3.04}, "thermal_conductivity": {"method": "Calculated by the harmonic theory of Allen and Feldman, in r²SCAN+rVV10 without spin, by our plane-wave PAW DFT code. That relaxed the cell's atoms again at its volume, to 0.003 eV/Å, and found its force constants by perturbation theory, at 500 eV and Γ. They were interpolated to 4×4×4 wavevectors, with the long-ranged forces of the Born charges. A mode's diffusivity sums its couplings to the others by the heat flux, and we gave that sum's delta function a Gaussian's standard deviation of 1.6 meV, which is four spacings of the lower half of the modes. The modes have Bose–Einstein statistics, and the structure is frozen at every temperature. Anharmonicity, the long free paths of sound waves, any electrons' heat and a film's interfaces are left out.", "known_error": "It usually reads low, and it failed its check on films. For about 55 bulk oxide glasses at room temperature, it gave a median 0.8 of the measured value, and 0.65 to 1.1 for eight in ten. About a quarter of those were measured as diffusivities, which we multiplied by our own heat capacities. For 19 oxide and nitride films the median was 0.8 too, but that range was 0.5 to 1.6, and it predicted the changes between one laboratory's films no better than assuming none. In–Zn and In–Ga–Zn oxides read 0.45 to 0.75, and no oxide of Hf or Zr could be checked. Other temperatures are nearly unchecked, and the cold values can be much lower still, as Si₃N₄'s was at 100 K.", "cautions": ["Some of these results are doubtful; see the notes after them."], "at_300_k_w_per_m_k": 1.33, "along_x_y_and_z_at_300_k_w_per_m_k": [1.33, 1.24, 1.41], "by_temperature_w_per_m_k": {"100 K": 0.513, "150 K": 0.81, "200 K": 1.04, "250 K": 1.2, "300 K": 1.33, "400 K": 1.49, "500 K": 1.59, "600 K": 1.65}, "notes_on_the_results": {"cautions": ["In this cell, halving or doubling the Gaussian changes the value at 100 K by 12%."]}}, "dielectric_response": {"method": "Perturbation theory in r²SCAN+rVV10 by our DFT code, on a shifted 2×2×2 mesh, with the ions' part from the harmonic modes at Γ. One soft mode can dominate that part in a cell.", "known_error": "These weren't themselves checked against measurements. In 356 oxide cells both constants were a median 2% above those of a method in VASP, whose static constant erred by about 25% against measured oxides. That one was 1.6 to 1.8 times too high for five of nine films with much La or Zr, and only 0.4 to 0.6 of the four highest measured constants, those of Nb₂O₅, SrTa₂O₆, LaLuO₃ and a bismuth borate.", "electronic_dielectric_constant": 3.29, "static_dielectric_constant": 8.44, "mean_born_charges_e": {"Al": 2.77, "B": 2.12, "N": -2.25, "O": -1.93, "Si": 3.21}}, "run_times": ["r²SCAN+rVV10 relaxation, perturbation theory with a field and Allen–Feldman sums in our DFT code (103 atoms): 336 s on 16 vCPUs (AMD EPYC)."]}